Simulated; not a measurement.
{"formula": "Sr2ZnAsP", "space_group": "P2_1/m", "property": "electric field gradients and quadrupole couplings", "method": {"name": "r²SCAN+rVV10", "program": "dft", "known_error": "In our tests on 74 crystals, 83 quadrupole couplings of various elements lay typically 10% from the measured ones, and within 25% four times in five, though small ones can be far off."}, "notes": ["The gradients are for atoms at rest. Vzz is the tensor's principal value of largest size. A coupling is the size of eQVzz/h, for the isotope's tabulated quadrupole moment Q (Stone, IAEA, INDC(NDS)-0833, 2021). A site's number counts its element's sites in the structure's order."], "caution": "Some of these results are doubtful; see the notes after them.", "values": {"sites": {"Sr1": {"Vzz_1e21_V_per_m2": 8.18, "asymmetry": 0.07, "isotope": "87Sr", "quadrupole_coupling_size_MHz": 60.3, "highest_NQR_line_MHz": 10.0}, "Sr2": {"Vzz_1e21_V_per_m2": 4.92, "asymmetry": 0.2, "isotope": "87Sr", "quadrupole_coupling_size_MHz": 36.3, "highest_NQR_line_MHz": 6.02}, "Zn": {"Vzz_1e21_V_per_m2": 12.5, "asymmetry": 0.48, "isotope": "67Zn", "quadrupole_coupling_size_MHz": 36.9, "highest_NQR_line_MHz": 10.6}, "As": {"Vzz_1e21_V_per_m2": 5.18, "asymmetry": 0.69, "Vzz_axis": "along b", "isotope": "75As", "quadrupole_coupling_size_MHz": 39.0, "highest_NQR_line_MHz": 21.0}, "P": {"Vzz_1e21_V_per_m2": -4.4, "asymmetry": 0.86}}}, "structure": {"cell": {"a": 7.399, "b": 4.218, "c": 9.173, "beta": 106.89}, "sites": [["Sr", "2e", 0.1834, 0.25, 0.4021], ["Sr", "2e", 0.2244, 0.25, 0.9583], ["Zn", "2e", 0.4978, 0.25, 0.7331], ["As", "2e", 0.6963, 0.25, 0.3055], ["P", "2e", 0.8152, 0.25, 0.8225]], "relaxed_in": "r²SCAN+rVV10", "starting_structure": "a calculated one from the Alexandria database"}, "ground_state": {"method": "r²SCAN+rVV10", "program": "dft", "energy_above_hull_meV_per_atom": 64, "magnetic_order": "none"}, "notes_on_the_results": {"notes": ["By Löwdin's projections, As's p orbital along the axis of Vzz holds 1.39 electrons, and the two across it 1.44 each on average. These counts move charge from anions to cations, so they compare only between sites with like neighbours, and to about 0.03 electron. In our tests an imbalance of under 0.2 electron followed the gradient poorly.", "Where the asymmetry is near 1, Vzz's sign and axis say little.", "The remaining notes are on the crystal's structure and ground state.", "Another structure of this formula, one from OQMD in space group Cmc2_1, lies 64 meV per atom below the crystal.", "At its size, the gap in r²SCAN+rVV10 is typically 20 to 40% too narrow, by our tests, and can be under half the real one."]}, "run_times": {"this_property": ["r²SCAN+rVV10 single point with electric field gradients (10 atoms, 144 k-points): 18 s on 16 vCPUs (Intel Xeon).", "r²SCAN+rVV10 single point (10 atoms, 144 k-points): 15 s on 16 vCPUs (Intel Xeon).", "Together these used 8.8 vCPU-minutes."]}}